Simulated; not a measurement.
{"formula": "Fe2AsS3", "space_group": "Pm", "property": "magnetic moments under pressure", "method": {"name": "r²SCAN, from cells of slightly less and more volume with the shape and atoms relaxed, at 0 K", "program": "dft", "known_error": "In our tests of r²SCAN on three strongly magnetic metals, the net moment's fall with pressure was within 12% of the measured one in two of them, but three times too small in YFe₂, and in 29 crystals whose d ln m/d ln V was 1 or more, another meta-GGA found no magnetic order in half, and typically differed by a factor of two in the rest."}, "notes": ["The remaining notes are on the crystal's structure and ground state.", "Without a U, r²SCAN can turn an insulating sulfide or selenide with moments into a metal, as r²SCAN did GaV₄S₈ in our tests, though most such metals had no gap in HSE06 either.", "r²SCAN can give a metal moments that are too large, or that the real one lacks, and can choose the wrong order."], "structure": {"cell": {"a": 4.624, "b": 3.323, "c": 5.554, "beta": 91.87}, "sites": [["Fe", "1a", 0, 0, 0], ["Fe", "1b", 0.4836, 0.5, 0.5127], ["As", "1a", 0.7996, 0, 0.3737], ["S", "1a", 0.1857, 0, 0.637], ["S", "1b", 0.2902, 0.5, 0.1315], ["S", "1b", 0.6986, 0.5, 0.8805]], "relaxed_in": "r²SCAN", "starting_structure": "a calculated one from the Materials Project"}, "values": {"log_moment_slope_with_log_volume": 1.81, "hydrostatic_bulk_modulus_GPa": 139}, "ground_state": {"method": "r²SCAN", "program": "dft", "energy_above_hull_meV_per_atom": 45, "magnetic_order": "antiferromagnetic"}, "notes_on_the_results": {"notes": ["With 2% less and more volume (steps of 0.02 in ln V), and the shape and atoms relaxed, in the same magnetic order, the pressure changes by +2.92 and −2.64 GPa, which is a bulk modulus of 139 GPa. Each 1% of volume changes a by 0.29%, b by 0.41% and c by 0.30%, and the angles too.", "The integral of the spin density's size, which is 0.21 μB per atom, changes by −3.42% when squeezed and by +3.82% when stretched, so d ln m/d ln V is 1.81."]}, "run_times": {"this_property": ["r²SCAN relaxation in a fixed cell, 7 runs (12 atoms, 528 k-points, spin-polarised): from 35 s to 76 s (both of those: 4 steps) on 16 vCPUs, summing to 7.1 min."]}}